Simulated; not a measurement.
{"material": "ScGa on AlGaN₂(000-1)", "family": "contacts to nitride semiconductors", "design": {"semiconductor": "AlGaN2", "face": "(000-1)", "contact": "ScGa"}, "name": "ScGa on AlGaN₂(000-1)", "semiconductor": "AlGaN2", "semiconductor_face": "(000-1)", "contact": "ScGa", "contact_structure": "relaxed from COD 2310243", "contact_space_group": "Cmcm", "spin": "none, so any magnetic order is left out", "terminating_element": null, "segregated_element": null, "method": "Periodic cells of alternating semiconductor and contact, each with two interfaces and its own orientation of the contact, which takes the strain. The learned potential PET-MAD chose each cell's endings and arrangement. Our DFT code then relaxed all but the semiconductor's middle in r²SCAN (PAW, 480 eV). A barrier joins r²SCAN's Fermi level to the bulk's HSE06 band edges through the electrostatic potential in that middle, with spin–orbit coupling in the valence edge. It is the named face's, and the interface energy is the mean of that face's and the opposite one's. The interface energy is against the bulk semiconductor and the strained contact, whose strain energy is the learned potential's, at the chemical potentials given, which are in the middle of any range that is left free, and against the pure element for any added atoms. That with no reservoir has each cell at the potentials that favour it least, of those that the two crystals allow with the difference between the two mixed elements held as given. A relaxation has settled once its forces are under 0.12 eV/Å and the next step promises under 0.03 eV, or once they are under 0.35 eV/Å and two steps have gained under 0.03 eV.", "check_against_measurements": {"summary": "This method failed its comparison with measurements on such contacts. Against published electron barriers of 13 contacts on GaN and AlN, it was 1.16 eV off (root mean square), though studies of n-type and p-type layers differ by more than that among themselves. Within one study, the difference between two contacts was 1.00 eV off, which is worse than the 0.42 eV of predicting none. AlGaN₂, BN, most compounds and interface energies are unchecked. That comparison came before the search was made to favour stoichiometric faces, and a rerun of most of its cases was still worse than predicting none. The calculated gaps of GaN and AlN are 3.15 and 5.61 eV, against a measured 3.43 (Liu et al., MRS Proceedings) and 6.02 (Physical Review B 82, 075208, 2010). So these values are this method's, and aren't known to be a real contact's.", "properties": {}}, "notes": ["across this face the ordered alloy is a stack of pure planes, and each face is tried with only three of its four endings, so which parent compound's layer the contact meets, and a surplus of up to a plane, needn't be a preference", "on this polar face the barrier is rough, as the potential's slope in the semiconductor's middle is followed in a straight line to the face", "every interface is clean and at 0 K; the search lets the outer 3 to 4 Å of each crystal mix, which for a reactive metal can take up most or all of the contact, as that may be only 11 Å thick", "the search is short and can miss the lowest arrangement, and the barriers have no image lowering or band bending", "the k-mesh is shifted to leave out the zone's centre, so states at a band's very edge aren't sampled; a negative barrier means that the Fermi level lies in the band, and its size is rough", "VASP supplied the band edges' small steps from the k-mesh to the true extrema, and the spin–orbit shift", "the two mixed elements' chemical potentials differ as the energies of formation of AlN and GaN do, or as nearly as the contact allows", "in choosing the cells, any more or less N than a stoichiometric face has was priced at whichever end of the semiconductor's range of chemical potentials favours it least", "AlGaN₂ is an ordered crystal, which stands for the alloy with equal parts", "the search could add or remove outer atoms, so the element that meets the contact needn't be the one that usually ends this face"], "caution": "Some of these results are doubtful; see the notes after them.", "electron_barrier_eV": 1.87, "hole_barrier_eV": 2.32, "hse06_band_gap_eV": 4.18, "interface_energy_J_per_m2": 0.04, "interface_energy_with_no_reservoir_J_per_m2": 0.88, "values_are": "means over the cells", "cells_without_a_result": 0, "barrier_standard_error_eV": 0.38, "barrier_standard_error_is": "from these cells' scatter", "chemical_potentials_against_the_elements_eV": {"Al": -2.6, "Ga": -0.65, "N": -0.65, "Sc": -0.76}, "cells": [{"contact_face": "(010)", "contact_strains_percent": [2.8, -6.9], "area_angstrom2": 60.0, "formula": "Al28Ga46N62Sc24", "electron_barrier_eV": 2.93, "hole_barrier_eV": 1.26, "interface_energy_J_per_m2": -0.26, "rough_electron_barrier_at_the_opposite_face_eV": 1.55, "k_mesh": [4, 4, 1], "largest_force_eV_per_angstrom": 0.113, "relaxation_settled": true, "thickest_mixed_layer_angstrom": 0.7, "contact_atoms": 42, "contact_atoms_over_3.6_angstrom_from_the_semiconductors": 22, "structure_from_the_learned_potential": {"lattice_angstrom": [[6.291, 5.448, 0.0], [-7.864, 2.724, 0.0], [-6.333, -0.374, 35.329]], "species": ["Ga", "Ga", "Ga", "Ga", "Sc", "Sc", "Sc", "Sc", "N", "Sc", "N", "N", "N", "Sc", "Sc", "Sc", "Ga", "Ga", "Ga", "N", "N", "N", "N", "N", "Ga", "N", "N", "Ga", "Ga", "Ga", "Al", "Al", "Al", "Al", "Al", "Al", "Al", "N", "N", "N", "N", "N", "N", "N", "Ga", "Ga", "Ga", "Ga", "Ga", "Ga", "Ga", "N", "N", "N", "N", "N", "N", "N", "Al", "Al", "Al", "Al", "Al", "Al", "Al", "N", "N", "N", "N", "N", "N", "N", "Ga", "Ga", "Ga", "Ga", "Ga", "Ga", "Ga", "N", "N", "N", "N", "N", "N", "N", "Al", "Al", "Al", "Al", "Al", "Al", "Al", "N", "N", "N", "N", "N", "N", "N", "Ga", "Ga", "Ga", "Ga", "Ga", "Ga", "Ga", "N", "N", "N", "N", "N", "N", "N", "Al", "Al", "Al", "Al", "Al", "Al", "Al", "N", "N", "N", "N", "N", "N", "N", "Ga", "Ga", "Sc", "Sc", "Sc", "Sc", "N", "N", "Sc", "Sc", "Sc", "Sc", "Ga", "Ga", "Ga", "Ga", "Ga", "Ga", "Ga", "Ga", "Sc", "Sc", "Sc", "Sc", "Sc", "Sc", "Sc", "Sc", "Ga", "Ga", "Ga", "Ga"], "cartesian_positions_angstrom": [[-0.232, 5.042, -12.913], [-1.452, 1.543, -12.793], [-5.439, 3.047, -12.867], [3.575, 3.575, -12.753], [-2.793, 3.952, -12.343], [2.284, 5.999, -12.108], [-1.624, 7.36, -12.06], [0.942, 2.682, -11.793], [-1.618, 6.653, -10.017], [-0.052, 5.287, -10.142], [1.775, 6.329, -10.033], [-3.142, 3.782, -10.013], [0.041, 3.226, -9.95], [-5.0, 2.862, -10.212], [-1.715, 2.189, -10.13], [-3.509, 5.878, -10.141], [1.68, 6.341, -8.001], [0.037, 3.498, -7.959], [-3.133, 3.684, -7.923], [0.014, 5.422, -7.499], [-4.698, 2.72, -7.349], [-1.592, 2.712, -7.314], [-3.105, 5.488, -7.308], [3.12, 5.436, -7.18], [-1.566, 6.472, -7.982], [1.562, 2.71, -7.188], [-1.535, 8.194, -7.218], [-1.582, 0.804, -7.867], [-6.328, 3.691, -8.015], [3.076, 3.65, -7.874], [-4.721, 2.722, -5.407], [-3.133, 5.456, -5.379], [-1.577, 2.724, -5.382], [0.003, 5.44, -5.453], [0.017, 0.002, -5.338], [1.572, 2.717, -5.322], [3.134, 5.45, -5.314], [-6.277, 3.624, -4.8], [3.156, 3.626, -4.802], [-3.15, 3.632, -4.843], [-1.554, 6.343, -4.841], [-1.57, 0.914, -4.808], [-0.01, 3.644, -4.838], [1.546, 6.358, -4.838], [-6.291, 3.632, -2.846], [3.145, 3.632, -2.846], [-3.145, 3.632, -2.846], [-1.573, 6.356, -2.846], [-1.573, 0.908, -2.846], [0.0, 3.632, -2.846], [1.573, 6.356, -2.846], [-4.718, 2.724, -2.178], [-3.145, 5.448, -2.178], [-1.573, 2.724, -2.178], [0.0, 5.448, -2.178], [0.0, 0.0, -2.178], [1.573, 2.724, -2.178], [3.145, 5.448, -2.178], [-4.718, 2.724, -0.286], [-3.145, 5.448, -0.286], [-1.573, 2.724, -0.286], [0.0, 5.448, -0.286], [0.0, 0.0, -0.286], [1.573, 2.724, -0.286], [3.145, 5.448, -0.286], [-6.291, 3.632, 0.286], [3.145, 3.632, 0.286], [-3.145, 3.632, 0.286], [-1.573, 6.356, 0.286], [-1.573, 0.908, 0.286], [0.0, 3.632, 0.286], [1.573, 6.356, 0.286], [-6.291, 3.632, 2.252], [3.145, 3.632, 2.252], [-3.145, 3.632, 2.252], [-1.573, 6.356, 2.252], [-1.573, 0.908, 2.252], [0.0, 3.632, 2.252], [1.573, 6.356, 2.252], [-4.718, 2.724, 2.919], [-3.145, 5.448, 2.919], [-1.573, 2.724, 2.919], [0.0, 5.448, 2.919], [0.0, 0.0, 2.919], [1.573, 2.724, 2.919], [3.145, 5.448, 2.919], [-4.719, 2.725, 4.818], [-3.146, 5.452, 4.814], [-1.568, 2.722, 4.811], [0.002, 5.446, 4.814], [0.001, 0.004, 4.815], [1.574, 2.724, 4.815], [3.147, 5.446, 4.812], [-6.293, 3.635, 5.392], [3.143, 3.634, 5.397], [-3.138, 3.633, 5.374], [-1.572, 6.358, 5.381], [-1.577, 0.907, 5.394], [0.0, 3.629, 5.392], [1.576, 6.351, 5.383], [-3.126, 3.632, 7.324], [-1.575, 6.368, 7.338], [1.586, 6.35, 7.342], [0.01, 3.624, 7.357], [-1.582, 0.9, 7.362], [3.128, 3.636, 7.368], [-6.3, 3.644, 7.365], [-4.701, 2.728, 7.954], [-3.148, 5.445, 7.988], [-0.001, 5.452, 7.991], [6.277, 5.448, 8.018], [-1.567, 2.72, 8.027], [1.568, 2.729, 8.051], [3.143, 5.449, 8.059], [-4.749, 2.765, 9.82], [-3.164, 5.459, 9.861], [0.01, 5.458, 9.864], [0.041, 0.03, 9.925], [-1.537, 2.717, 9.916], [1.569, 2.661, 9.986], [3.127, 5.444, 9.972], [-6.264, 3.583, 10.442], [-1.585, 6.349, 10.416], [-3.134, 3.634, 10.445], [1.546, 6.408, 10.48], [3.154, 3.611, 10.519], [0.002, 3.666, 10.525], [-1.57, 0.911, 10.576], [-1.632, 6.305, 12.375], [-2.814, 3.678, 12.396], [1.406, 6.999, 12.472], [3.2, 3.364, 12.613], [0.14, 3.947, 12.617], [-1.663, 0.804, 12.669], [2.707, 5.445, 13.061], [1.425, 2.57, 13.126], [1.31, 1.895, 14.961], [-1.464, 6.624, 15.006], [-2.658, 3.293, 15.047], [2.463, 5.299, 15.096], [-5.204, 2.21, 15.615], [-1.248, 0.888, 15.623], [-4.003, 5.659, 15.692], [-0.124, 4.275, 15.666], [0.475, 5.985, 17.409], [4.444, 4.652, 17.418], [-4.614, 3.934, 17.385], [-0.701, 2.576, 17.413], [-7.158, 2.922, 17.913], [-3.254, 1.567, 17.898], [1.87, 3.601, 17.905], [-2.071, 4.971, 17.928], [0.469, 5.99, 20.274], [4.43, 4.595, 20.26], [-4.635, 3.924, 20.28], [-0.67, 2.576, 20.262], [-7.186, 2.894, 20.8], [-3.21, 1.559, 20.71], [1.879, 3.63, 20.73], [-2.077, 4.916, 20.83]]}, "structure_relaxed_in_r2scan": {"lattice_angstrom": [[6.291, 5.448, 0.0], [-7.864, 2.724, 0.0], [-6.374, -0.393, 35.294]], "species": ["Ga", "Ga", "Ga", "Ga", "Sc", "Sc", "Sc", "Sc", "N", "Sc", "N", "N", "N", "Sc", "Sc", "Sc", "Ga", "Ga", "Ga", "N", "N", "N", "N", "N", "Ga", "N", "N", "Ga", "Ga", "Ga", "Al", "Al", "Al", "Al", "Al", "Al", "Al", "N", "N", "N", "N", "N", "N", "N", "Ga", "Ga", "Ga", "Ga", "Ga", "Ga", "Ga", "N", "N", "N", "N", "N", "N", "N", "Al", "Al", "Al", "Al", "Al", "Al", "Al", "N", "N", "N", "N", "N", "N", "N", "Ga", "Ga", "Ga", "Ga", "Ga", "Ga", "Ga", "N", "N", "N", "N", "N", "N", "N", "Al", "Al", "Al", "Al", "Al", "Al", "Al", "N", "N", "N", "N", "N", "N", "N", "Ga", "Ga", "Ga", "Ga", "Ga", "Ga", "Ga", "N", "N", "N", "N", "N", "N", "N", "Al", "Al", "Al", "Al", "Al", "Al", "Al", "N", "N", "N", "N", "N", "N", "N", "Ga", "Ga", "Sc", "Sc", "Sc", "Sc", "N", "N", "Sc", "Sc", "Sc", "Sc", "Ga", "Ga", "Ga", "Ga", "Ga", "Ga", "Ga", "Ga", "Sc", "Sc", "Sc", "Sc", "Sc", "Sc", "Sc", "Sc", "Ga", "Ga", "Ga", "Ga"], "cartesian_positions_angstrom": [[-0.158, 5.034, -12.842], [-1.372, 1.551, -12.741], [-5.405, 3.029, -12.825], [3.662, 3.608, -12.712], [-2.767, 3.962, -12.298], [2.346, 6.001, -12.024], [-1.552, 7.381, -11.958], [1.05, 2.689, -11.629], [-1.539, 6.679, -9.98], [0.002, 5.304, -10.055], [1.834, 6.334, -10.008], [-3.1, 3.802, -10.004], [0.062, 3.255, -9.91], [-4.938, 2.863, -10.16], [-1.687, 2.221, -10.092], [-3.432, 5.869, -10.095], [1.718, 6.339, -7.978], [0.029, 3.481, -7.927], [-3.125, 3.694, -7.914], [0.026, 5.422, -7.497], [-4.699, 2.722, -7.366], [-1.606, 2.698, -7.319], [-3.102, 5.5, -7.327], [3.122, 5.406, -7.158], [-1.549, 6.489, -7.959], [1.556, 2.703, -7.162], [-1.531, 8.202, -7.196], [-1.592, 0.728, -7.973], [-6.354, 3.715, -8.065], [3.023, 3.644, -7.972], [-4.731, 2.725, -5.426], [-3.141, 5.463, -5.404], [-1.59, 2.713, -5.404], [-0.002, 5.439, -5.452], [0.011, 0.012, -5.343], [1.571, 2.717, -5.322], [3.137, 5.442, -5.319], [-6.278, 3.626, -4.787], [3.155, 3.622, -4.784], [-3.159, 3.635, -4.843], [-1.561, 6.348, -4.833], [-1.574, 0.914, -4.79], [-0.019, 3.64, -4.827], [1.545, 6.359, -4.83], [-6.291, 3.632, -2.846], [3.145, 3.632, -2.846], [-3.145, 3.632, -2.846], [-1.573, 6.356, -2.846], [-1.573, 0.908, -2.846], [0.0, 3.632, -2.846], [1.573, 6.356, -2.846], [-4.718, 2.724, -2.178], [-3.145, 5.448, -2.178], [-1.573, 2.724, -2.178], [0.0, 5.448, -2.178], [0.0, 0.0, -2.178], [1.573, 2.724, -2.178], [3.145, 5.448, -2.178], [-4.718, 2.724, -0.286], [-3.145, 5.448, -0.286], [-1.573, 2.724, -0.286], [0.0, 5.448, -0.286], [0.0, 0.0, -0.286], [1.573, 2.724, -0.286], [3.145, 5.448, -0.286], [-6.291, 3.632, 0.286], [3.145, 3.632, 0.286], [-3.145, 3.632, 0.286], [-1.573, 6.356, 0.286], [-1.573, 0.908, 0.286], [0.0, 3.632, 0.286], [1.573, 6.356, 0.286], [-6.291, 3.632, 2.252], [3.145, 3.632, 2.252], [-3.145, 3.632, 2.252], [-1.573, 6.356, 2.252], [-1.573, 0.908, 2.252], [0.0, 3.632, 2.252], [1.573, 6.356, 2.252], [-4.718, 2.724, 2.919], [-3.145, 5.448, 2.919], [-1.573, 2.724, 2.919], [0.0, 5.448, 2.919], [0.0, 0.0, 2.919], [1.573, 2.724, 2.919], [3.145, 5.448, 2.919], [-4.717, 2.726, 4.823], [-3.143, 5.452, 4.82], [-1.568, 2.723, 4.816], [0.003, 5.447, 4.819], [0.003, 0.005, 4.821], [1.575, 2.725, 4.82], [3.148, 5.448, 4.815], [-6.29, 3.637, 5.386], [3.145, 3.636, 5.388], [-3.135, 3.634, 5.371], [-1.568, 6.36, 5.378], [-1.575, 0.909, 5.388], [0.003, 3.631, 5.386], [1.578, 6.353, 5.379], [-3.121, 3.632, 7.332], [-1.569, 6.369, 7.344], [1.589, 6.352, 7.345], [0.015, 3.628, 7.357], [-1.577, 0.904, 7.361], [3.135, 3.64, 7.363], [-6.294, 3.646, 7.367], [-4.696, 2.727, 7.948], [-3.145, 5.45, 7.973], [0.007, 5.453, 7.988], [6.283, 5.452, 8.005], [-1.557, 2.72, 8.018], [1.576, 2.733, 8.036], [3.148, 5.451, 8.05], [-4.74, 2.768, 9.825], [-3.16, 5.461, 9.852], [0.012, 5.465, 9.873], [0.041, 0.03, 9.921], [-1.533, 2.722, 9.919], [1.576, 2.673, 9.978], [3.129, 5.446, 9.971], [-6.262, 3.592, 10.424], [-1.584, 6.353, 10.392], [-3.124, 3.642, 10.409], [1.552, 6.412, 10.48], [3.16, 3.613, 10.518], [0.013, 3.669, 10.521], [-1.565, 0.91, 10.567], [-1.613, 6.346, 12.336], [-2.878, 3.655, 12.356], [1.391, 6.97, 12.479], [3.202, 3.363, 12.613], [0.058, 3.915, 12.613], [-1.668, 0.804, 12.649], [2.73, 5.476, 13.068], [1.426, 2.633, 13.18], [1.297, 1.881, 14.958], [-1.49, 6.579, 14.97], [-2.684, 3.301, 14.985], [2.432, 5.259, 15.073], [-5.225, 2.183, 15.578], [-1.276, 0.879, 15.604], [-4.028, 5.661, 15.695], [-0.155, 4.24, 15.69], [0.472, 5.974, 17.409], [4.429, 4.643, 17.424], [-4.624, 3.9, 17.368], [-0.718, 2.522, 17.439], [-7.161, 2.896, 17.953], [-3.276, 1.55, 17.909], [1.851, 3.577, 17.923], [-2.08, 4.941, 17.946], [0.468, 5.982, 20.256], [4.422, 4.616, 20.252], [-4.638, 3.918, 20.244], [-0.675, 2.563, 20.266], [-7.192, 2.888, 20.813], [-3.233, 1.57, 20.745], [1.866, 3.604, 20.734], [-2.086, 4.943, 20.819]]}}, {"contact_face": "(001)", "contact_strains_percent": [5.1, -1.0], "area_angstrom2": 42.8, "formula": "Al20Ga35N44Sc18", "electron_barrier_eV": 1.87, "hole_barrier_eV": 2.31, "interface_energy_J_per_m2": 0.1, "rough_electron_barrier_at_the_opposite_face_eV": 0.75, "k_mesh": [6, 4, 1], "largest_force_eV_per_angstrom": 0.104, "relaxation_settled": true, "thickest_mixed_layer_angstrom": 1.0, "contact_atoms": 33, "contact_atoms_over_3.6_angstrom_from_the_semiconductors": 21, "structure_from_the_learned_potential": {"lattice_angstrom": [[4.718, 2.724, 0.0], [-6.291, 5.448, 0.0], [-3.248, 2.793, 37.272]], "species": ["Sc", "Sc", "Ga", "Ga", "Ga", "Sc", "N", "Ga", "Sc", "N", "Sc", "N", "Sc", "N", "Ga", "Ga", "N", "N", "N", "N", "N", "Ga", "Ga", "Ga", "Al", "Al", "Al", "Al", "Al", "N", "N", "N", "N", "N", "Ga", "Ga", "Ga", "Ga", "Ga", "N", "N", "N", "N", "N", "Al", "Al", "Al", "Al", "Al", "N", "N", "N", "N", "N", "Ga", "Ga", "Ga", "Ga", "Ga", "N", "N", "N", "N", "N", "Al", "Al", "Al", "Al", "Al", "N", "N", "N", "N", "N", "Ga", "Ga", "Ga", "Ga", "Ga", "N", "N", "N", "N", "N", "Al", "Al", "Al", "Al", "Al", "N", "N", "N", "N", "N", "Sc", "Ga", "Sc", "Ga", "Ga", "Sc", "Sc", "Ga", "Ga", "Sc", "Sc", "Ga", "Ga", "Sc", "Sc", "Ga", "Ga", "Sc", "Sc", "Ga", "Ga", "Sc", "Sc"], "cartesian_positions_angstrom": [[0.056, 1.542, -13.689], [-3.106, 4.199, -13.398], [-1.252, 6.612, -13.473], [1.817, 3.809, -13.415], [2.706, 1.521, -12.817], [-0.125, 5.238, -11.212], [-3.089, 3.603, -11.354], [-1.499, 2.404, -11.28], [4.639, 2.644, -10.763], [1.441, 0.852, -9.766], [-3.17, 5.262, -10.158], [-1.389, 6.222, -9.902], [1.408, 2.68, -10.579], [3.041, 3.666, -9.917], [-1.491, 6.386, -7.966], [3.123, 3.651, -7.991], [-3.133, 5.454, -7.378], [1.543, 2.775, -7.286], [-1.615, 8.162, -7.263], [-0.028, 5.397, -7.25], [-1.495, 2.722, -7.286], [-4.794, 6.41, -7.86], [-3.131, 3.569, -7.438], [-0.007, 3.662, -8.246], [-3.148, 5.488, -5.383], [-1.51, 2.699, -5.364], [-0.036, 5.41, -5.347], [-0.012, -0.003, -5.376], [1.568, 2.749, -5.4], [-4.722, 6.364, -4.844], [-3.14, 3.632, -4.908], [-1.58, 6.352, -4.817], [3.146, 3.628, -4.811], [0.007, 3.627, -4.788], [-4.718, 6.356, -2.846], [-3.145, 3.632, -2.846], [-1.573, 6.356, -2.846], [3.145, 3.632, -2.846], [0.0, 3.632, -2.846], [-3.145, 5.448, -2.178], [-1.573, 2.724, -2.178], [0.0, 5.448, -2.178], [0.0, 0.0, -2.178], [1.573, 2.724, -2.178], [-3.145, 5.448, -0.286], [-1.573, 2.724, -0.286], [0.0, 5.448, -0.286], [0.0, 0.0, -0.286], [1.573, 2.724, -0.286], [-4.718, 6.356, 0.286], [-3.145, 3.632, 0.286], [-1.573, 6.356, 0.286], [3.145, 3.632, 0.286], [0.0, 3.632, 0.286], [-4.718, 6.356, 2.252], [-3.145, 3.632, 2.252], [-1.573, 6.356, 2.252], [3.145, 3.632, 2.252], [0.0, 3.632, 2.252], [-3.145, 5.448, 2.919], [-1.573, 2.724, 2.919], [0.0, 5.448, 2.919], [0.0, 0.0, 2.919], [1.573, 2.724, 2.919], [-3.145, 5.447, 4.809], [-1.573, 2.728, 4.812], [0.002, 5.446, 4.806], [0.002, -0.002, 4.811], [1.574, 2.728, 4.803], [-4.717, 6.362, 5.383], [-3.152, 3.632, 5.4], [-1.57, 6.347, 5.392], [3.145, 3.634, 5.384], [0.004, 3.632, 5.397], [1.576, 0.931, 7.331], [3.148, 3.64, 7.332], [-1.563, 6.329, 7.346], [0.011, 3.632, 7.355], [-3.171, 3.633, 7.36], [-6.282, 5.44, 7.966], [-1.58, 2.736, 8.001], [-3.164, 5.459, 8.018], [1.592, 2.738, 8.045], [-0.003, 5.424, 8.074], [-1.546, 8.132, 9.816], [-1.608, 2.77, 9.862], [-3.214, 5.498, 9.892], [1.658, 2.769, 9.939], [-0.003, 5.368, 9.994], [-1.59, 6.343, 10.445], [-3.171, 3.665, 10.494], [3.254, 3.68, 10.503], [1.502, 0.952, 10.551], [0.008, 3.52, 10.603], [-0.086, 1.719, 11.903], [-1.51, 6.437, 12.436], [-3.193, 4.143, 12.519], [-5.23, 5.297, 14.135], [-1.987, 2.374, 14.187], [-0.265, 4.71, 14.31], [2.884, 2.068, 14.307], [1.718, 3.865, 16.129], [-1.441, 6.626, 16.099], [-0.058, 1.563, 16.137], [-3.217, 4.293, 16.072], [-1.989, 2.507, 18.034], [-5.133, 5.216, 18.017], [-0.237, 4.831, 18.01], [2.908, 2.072, 18.01], [1.696, 3.817, 19.884], [-1.481, 6.618, 19.934], [-0.06, 1.532, 19.914], [-3.223, 4.295, 19.941], [-1.995, 2.479, 21.784], [-5.179, 5.218, 21.882], [-0.226, 4.77, 21.695], [2.883, 2.099, 21.881]]}, "structure_relaxed_in_r2scan": {"lattice_angstrom": [[4.718, 2.724, 0.0], [-6.291, 5.448, 0.0], [-3.163, 2.911, 37.28]], "species": ["Sc", "Sc", "Ga", "Ga", "Ga", "Sc", "N", "Ga", "Sc", "N", "Sc", "N", "Sc", "N", "Ga", "Ga", "N", "N", "N", "N", "N", "Ga", "Ga", "Ga", "Al", "Al", "Al", "Al", "Al", "N", "N", "N", "N", "N", "Ga", "Ga", "Ga", "Ga", "Ga", "N", "N", "N", "N", "N", "Al", "Al", "Al", "Al", "Al", "N", "N", "N", "N", "N", "Ga", "Ga", "Ga", "Ga", "Ga", "N", "N", "N", "N", "N", "Al", "Al", "Al", "Al", "Al", "N", "N", "N", "N", "N", "Ga", "Ga", "Ga", "Ga", "Ga", "N", "N", "N", "N", "N", "Al", "Al", "Al", "Al", "Al", "N", "N", "N", "N", "N", "Sc", "Ga", "Sc", "Ga", "Ga", "Sc", "Sc", "Ga", "Ga", "Sc", "Sc", "Ga", "Ga", "Sc", "Sc", "Ga", "Ga", "Sc", "Sc", "Ga", "Ga", "Sc", "Sc"], "cartesian_positions_angstrom": [[0.015, 1.412, -13.735], [-3.183, 4.142, -13.467], [-1.299, 6.514, -13.459], [1.71, 3.763, -13.438], [2.676, 1.502, -12.842], [-0.1, 5.212, -11.231], [-3.077, 3.582, -11.413], [-1.545, 2.321, -11.377], [4.628, 2.638, -10.747], [1.448, 0.851, -9.769], [-3.188, 5.368, -10.444], [-1.394, 6.2, -9.91], [1.388, 2.673, -10.584], [3.022, 3.65, -9.915], [-1.514, 6.37, -7.994], [3.124, 3.651, -8.003], [-3.131, 5.467, -7.319], [1.557, 2.762, -7.279], [-1.611, 8.158, -7.272], [-0.016, 5.423, -7.252], [-1.508, 2.734, -7.296], [-4.775, 6.392, -7.882], [-3.131, 3.6, -7.532], [0.015, 3.673, -8.227], [-3.146, 5.481, -5.375], [-1.523, 2.709, -5.38], [-0.025, 5.423, -5.359], [-0.012, -0.002, -5.391], [1.569, 2.746, -5.406], [-4.723, 6.364, -4.824], [-3.138, 3.633, -4.859], [-1.576, 6.357, -4.804], [3.147, 3.634, -4.806], [0.006, 3.631, -4.788], [-4.718, 6.356, -2.846], [-3.145, 3.632, -2.846], [-1.573, 6.356, -2.846], [3.145, 3.632, -2.846], [0.0, 3.632, -2.846], [-3.145, 5.448, -2.178], [-1.573, 2.724, -2.178], [0.0, 5.448, -2.178], [0.0, 0.0, -2.178], [1.573, 2.724, -2.178], [-3.145, 5.448, -0.286], [-1.573, 2.724, -0.286], [0.0, 5.448, -0.286], [0.0, 0.0, -0.286], [1.573, 2.724, -0.286], [-4.718, 6.356, 0.286], [-3.145, 3.632, 0.286], [-1.573, 6.356, 0.286], [3.145, 3.632, 0.286], [0.0, 3.632, 0.286], [-4.718, 6.356, 2.252], [-3.145, 3.632, 2.252], [-1.573, 6.356, 2.252], [3.145, 3.632, 2.252], [0.0, 3.632, 2.252], [-3.145, 5.448, 2.919], [-1.573, 2.724, 2.919], [0.0, 5.448, 2.919], [0.0, 0.0, 2.919], [1.573, 2.724, 2.919], [-3.147, 5.445, 4.816], [-1.575, 2.727, 4.82], [-0.0, 5.444, 4.814], [0.0, -0.004, 4.818], [1.572, 2.726, 4.81], [-4.718, 6.361, 5.376], [-3.154, 3.63, 5.392], [-1.571, 6.347, 5.386], [3.144, 3.633, 5.377], [0.002, 3.63, 5.392], [1.574, 0.928, 7.335], [3.146, 3.637, 7.337], [-1.565, 6.325, 7.352], [0.008, 3.629, 7.362], [-3.175, 3.628, 7.364], [-6.284, 5.436, 7.95], [-1.584, 2.732, 7.986], [-3.165, 5.454, 8.001], [1.59, 2.733, 8.028], [-0.006, 5.422, 8.061], [-1.554, 8.126, 9.816], [-1.611, 2.761, 9.865], [-3.218, 5.493, 9.889], [1.647, 2.759, 9.943], [-0.014, 5.363, 10.004], [-1.6, 6.34, 10.433], [-3.178, 3.658, 10.478], [3.244, 3.671, 10.482], [1.501, 0.939, 10.527], [0.001, 3.512, 10.572], [-0.106, 1.695, 11.918], [-1.479, 6.394, 12.443], [-3.196, 4.123, 12.497], [-5.25, 5.316, 14.096], [-1.986, 2.332, 14.117], [-0.279, 4.703, 14.283], [2.869, 2.09, 14.299], [1.707, 3.895, 16.108], [-1.447, 6.64, 16.067], [-0.046, 1.565, 16.111], [-3.21, 4.274, 16.058], [-1.971, 2.504, 18.002], [-5.113, 5.205, 17.993], [-0.24, 4.85, 18.015], [2.898, 2.076, 18.001], [1.693, 3.86, 19.866], [-1.473, 6.642, 19.923], [-0.026, 1.555, 19.885], [-3.187, 4.296, 19.915], [-1.966, 2.464, 21.766], [-5.143, 5.229, 21.846], [-0.242, 4.788, 21.7], [2.896, 2.134, 21.854]]}}, {"contact_face": "(111)", "contact_strains_percent": [2.5, -0.9], "area_angstrom2": 60.0, "formula": "Al27Ga47N60Sc22", "electron_barrier_eV": 1.36, "hole_barrier_eV": 2.82, "interface_energy_J_per_m2": 0.2, "rough_electron_barrier_at_the_opposite_face_eV": 1.25, "k_mesh": [6, 2, 1], "largest_force_eV_per_angstrom": 0.11, "relaxation_settled": true, "thickest_mixed_layer_angstrom": 0.4, "contact_atoms": 41, "contact_atoms_over_3.6_angstrom_from_the_semiconductors": 26, "structure_from_the_learned_potential": {"lattice_angstrom": [[4.718, 2.724, 0.0], [-7.864, 8.172, 0.0], [2.769, -2.08, 34.594]], "species": ["Sc", "Ga", "Sc", "Ga", "Ga", "Ga", "Ga", "Sc", "Sc", "Sc", "N", "Ga", "N", "N", "Sc", "N", "Sc", "Sc", "Ga", "Ga", "Ga", "N", "N", "N", "N", "N", "N", "Ga", "N", "Ga", "Ga", "Ga", "Al", "Al", "Al", "Al", "Al", "Al", "Al", "N", "N", "N", "N", "N", "N", "N", "Ga", "Ga", "Ga", "Ga", "Ga", "Ga", "Ga", "N", "N", "N", "N", "N", "N", "N", "Al", "Al", "Al", "Al", "Al", "Al", "Al", "N", "N", "N", "N", "N", "N", "N", "Ga", "Ga", "Ga", "Ga", "Ga", "Ga", "Ga", "N", "N", "N", "N", "N", "N", "N", "Al", "Al", "Al", "Al", "Al", "Al", "Al", "N", "N", "N", "N", "N", "N", "N", "Ga", "Ga", "Ga", "Ga", "Ga", "Ga", "Ga", "N", "N", "N", "N", "N", "N", "N", "Al", "Al", "Al", "Al", "Al", "Al", "Sc", "N", "N", "N", "N", "N", "N", "N", "Sc", "Sc", "Sc", "Ga", "Ga", "Ga", "Ga", "Ga", "Sc", "Sc", "Sc", "Sc", "Ga", "Ga", "Ga", "Ga", "Sc", "Sc", "Sc", "Sc", "Ga", "Ga", "Ga", "Ga", "Sc", "Sc"], "cartesian_positions_angstrom": [[-1.133, 9.456, -14.217], [-1.122, 6.486, -13.73], [0.291, 4.038, -14.123], [0.541, 1.192, -13.591], [2.264, 5.647, -12.589], [0.516, 7.842, -12.518], [-3.214, 9.836, -12.463], [-4.844, 8.116, -10.992], [-3.225, 5.301, -9.978], [1.488, 2.758, -11.049], [-1.508, 6.338, -9.861], [-1.816, 2.532, -10.162], [-4.852, 6.489, -9.779], [1.686, 1.06, -9.92], [-0.118, 5.344, -10.978], [-0.082, 3.542, -9.931], [-1.594, 8.163, -10.751], [4.649, 2.784, -9.981], [-4.813, 6.411, -7.843], [-6.199, 9.155, -7.931], [-0.005, 3.617, -7.975], [-1.61, 8.155, -7.239], [0.013, 5.41, -7.248], [4.729, 2.741, -7.463], [-4.706, 8.206, -7.234], [-3.163, 5.422, -7.404], [1.569, 2.76, -7.258], [-1.505, 6.363, -7.892], [-1.532, 2.745, -7.181], [-3.119, 3.507, -7.941], [-3.146, 8.954, -8.136], [3.082, 3.709, -7.924], [-4.706, 8.188, -5.353], [-3.147, 5.432, -5.416], [-1.588, 8.166, -5.355], [-1.558, 2.726, -5.318], [0.006, 5.435, -5.354], [0.005, -0.007, -5.45], [1.573, 2.727, -5.361], [-6.3, 9.075, -4.84], [-4.714, 6.35, -4.839], [-3.14, 9.095, -4.817], [-3.148, 3.632, -4.817], [-1.582, 6.34, -4.831], [3.16, 3.618, -4.832], [0.012, 3.632, -4.789], [-6.291, 9.08, -2.846], [-4.718, 6.356, -2.846], [-3.145, 9.08, -2.846], [-3.145, 3.632, -2.846], [-1.573, 6.356, -2.846], [3.145, 3.632, -2.846], [0.0, 3.632, -2.846], [-4.718, 8.172, -2.178], [-3.145, 5.448, -2.178], [-1.573, 8.172, -2.178], [-1.573, 2.724, -2.178], [0.0, 5.448, -2.178], [0.0, 0.0, -2.178], [1.573, 2.724, -2.178], [-4.718, 8.172, -0.286], [-3.145, 5.448, -0.286], [-1.573, 8.172, -0.286], [-1.573, 2.724, -0.286], [0.0, 5.448, -0.286], [0.0, 0.0, -0.286], [1.573, 2.724, -0.286], [-6.291, 9.08, 0.286], [-4.718, 6.356, 0.286], [-3.145, 9.08, 0.286], [-3.145, 3.632, 0.286], [-1.573, 6.356, 0.286], [3.145, 3.632, 0.286], [0.0, 3.632, 0.286], [-6.291, 9.08, 2.252], [-4.718, 6.356, 2.252], [-3.145, 9.08, 2.252], [-3.145, 3.632, 2.252], [-1.573, 6.356, 2.252], [3.145, 3.632, 2.252], [0.0, 3.632, 2.252], [-4.718, 8.172, 2.919], [-3.145, 5.448, 2.919], [-1.573, 8.172, 2.919], [-1.573, 2.724, 2.919], [0.0, 5.448, 2.919], [0.0, 0.0, 2.919], [1.573, 2.724, 2.919], [-4.715, 8.169, 4.797], [-3.142, 5.446, 4.812], [-1.572, 8.169, 4.802], [-1.574, 2.727, 4.803], [0.002, 5.448, 4.808], [-0.002, 0.003, 4.799], [1.572, 2.729, 4.804], [-6.287, 9.079, 5.376], [-4.723, 6.356, 5.394], [-3.146, 9.081, 5.385], [-3.145, 3.627, 5.405], [-1.569, 6.357, 5.401], [3.146, 3.636, 5.392], [-0.006, 3.632, 5.4], [-6.276, 9.086, 7.307], [-3.139, 9.086, 7.322], [3.148, 3.639, 7.338], [-0.028, 3.632, 7.349], [-4.714, 6.354, 7.34], [-1.576, 6.353, 7.353], [-3.14, 3.627, 7.362], [1.563, 2.723, 7.984], [-7.838, 8.178, 7.997], [-4.707, 8.184, 8.029], [-3.153, 5.45, 8.02], [-1.584, 8.181, 8.035], [-0.002, 5.448, 8.045], [-1.579, 2.704, 8.071], [1.521, 2.76, 9.832], [0.073, 0.042, 9.85], [-4.716, 8.181, 9.889], [-1.619, 8.202, 9.898], [0.016, 5.418, 9.92], [-1.554, 2.619, 9.982], [-3.202, 5.459, 10.116], [3.157, 3.494, 10.492], [1.607, 0.97, 10.556], [-0.02, 3.609, 10.51], [-3.172, 9.152, 10.615], [-1.43, 6.449, 10.591], [-3.109, 3.444, 10.635], [-4.944, 6.504, 10.657], [3.163, 1.933, 11.932], [-6.183, 6.809, 12.356], [0.109, 3.884, 12.602], [-1.161, 6.661, 12.561], [-3.144, 3.533, 12.616], [0.555, 1.214, 12.787], [-1.918, 4.89, 14.395], [-3.42, 10.281, 14.395], [-3.175, 7.455, 14.62], [-1.676, 1.953, 14.615], [0.104, 6.907, 15.042], [1.789, 1.503, 15.172], [0.369, 4.054, 15.381], [-5.839, 6.825, 15.293], [-0.444, 2.446, 17.087], [-1.945, 7.917, 17.07], [-3.31, 10.48, 17.22], [-1.762, 5.063, 17.252], [1.591, 4.567, 17.923], [-4.663, 7.268, 17.918], [1.865, 1.655, 17.967], [0.28, 7.133, 17.965], [-6.791, 8.116, 19.763], [-0.512, 5.57, 20.013], [-1.962, 8.041, 19.865], [-0.185, 2.56, 19.781]]}, "structure_relaxed_in_r2scan": {"lattice_angstrom": [[4.718, 2.724, 0.0], [-7.864, 8.172, 0.0], [2.7, -2.114, 34.581]], "species": ["Sc", "Ga", "Sc", "Ga", "Ga", "Ga", "Ga", "Sc", "Sc", "Sc", "N", "Ga", "N", "N", "Sc", "N", "Sc", "Sc", "Ga", "Ga", "Ga", "N", "N", "N", "N", "N", "N", "Ga", "N", "Ga", "Ga", "Ga", "Al", "Al", "Al", "Al", "Al", "Al", "Al", "N", "N", "N", "N", "N", "N", "N", "Ga", "Ga", "Ga", "Ga", "Ga", "Ga", "Ga", "N", "N", "N", "N", "N", "N", "N", "Al", "Al", "Al", "Al", "Al", "Al", "Al", "N", "N", "N", "N", "N", "N", "N", "Ga", "Ga", "Ga", "Ga", "Ga", "Ga", "Ga", "N", "N", "N", "N", "N", "N", "N", "Al", "Al", "Al", "Al", "Al", "Al", "Al", "N", "N", "N", "N", "N", "N", "N", "Ga", "Ga", "Ga", "Ga", "Ga", "Ga", "Ga", "N", "N", "N", "N", "N", "N", "N", "Al", "Al", "Al", "Al", "Al", "Al", "Sc", "N", "N", "N", "N", "N", "N", "N", "Sc", "Sc", "Sc", "Ga", "Ga", "Ga", "Ga", "Ga", "Sc", "Sc", "Sc", "Sc", "Ga", "Ga", "Ga", "Ga", "Sc", "Sc", "Sc", "Sc", "Ga", "Ga", "Ga", "Ga", "Sc", "Sc"], "cartesian_positions_angstrom": [[-1.089, 9.518, -14.282], [-1.013, 6.51, -13.915], [0.384, 4.042, -14.19], [0.651, 1.19, -13.58], [2.045, 5.7, -12.454], [0.389, 7.852, -12.518], [-3.164, 9.827, -12.458], [-4.926, 8.07, -11.056], [-3.364, 5.202, -10.061], [1.487, 2.783, -11.023], [-1.615, 6.256, -9.889], [-1.854, 2.586, -10.142], [-4.92, 6.46, -9.765], [1.715, 1.066, -9.916], [-0.568, 5.122, -11.236], [-0.081, 3.527, -9.936], [-1.685, 8.119, -10.692], [4.653, 2.772, -10.007], [-4.807, 6.404, -7.851], [-6.192, 9.158, -7.952], [0.01, 3.638, -7.992], [-1.605, 8.134, -7.24], [0.011, 5.423, -7.263], [4.728, 2.745, -7.464], [-4.709, 8.204, -7.23], [-3.172, 5.426, -7.357], [1.575, 2.764, -7.258], [-1.536, 6.337, -7.937], [-1.508, 2.756, -7.168], [-3.098, 3.521, -7.943], [-3.143, 8.963, -8.119], [3.084, 3.73, -7.92], [-4.713, 8.185, -5.362], [-3.151, 5.434, -5.415], [-1.591, 8.163, -5.368], [-1.552, 2.731, -5.321], [0.003, 5.442, -5.373], [0.003, -0.003, -5.459], [1.574, 2.734, -5.368], [-6.305, 9.08, -4.828], [-4.717, 6.352, -4.82], [-3.146, 9.1, -4.812], [-3.147, 3.633, -4.804], [-1.583, 6.342, -4.815], [3.162, 3.621, -4.817], [0.017, 3.64, -4.779], [-6.291, 9.08, -2.846], [-4.718, 6.356, -2.846], [-3.145, 9.08, -2.846], [-3.145, 3.632, -2.846], [-1.573, 6.356, -2.846], [3.145, 3.632, -2.846], [0.0, 3.632, -2.846], [-4.718, 8.172, -2.178], [-3.145, 5.448, -2.178], [-1.573, 8.172, -2.178], [-1.573, 2.724, -2.178], [0.0, 5.448, -2.178], [0.0, 0.0, -2.178], [1.573, 2.724, -2.178], [-4.718, 8.172, -0.286], [-3.145, 5.448, -0.286], [-1.573, 8.172, -0.286], [-1.573, 2.724, -0.286], [0.0, 5.448, -0.286], [0.0, 0.0, -0.286], [1.573, 2.724, -0.286], [-6.291, 9.08, 0.286], [-4.718, 6.356, 0.286], [-3.145, 9.08, 0.286], [-3.145, 3.632, 0.286], [-1.573, 6.356, 0.286], [3.145, 3.632, 0.286], [0.0, 3.632, 0.286], [-6.291, 9.08, 2.252], [-4.718, 6.356, 2.252], [-3.145, 9.08, 2.252], [-3.145, 3.632, 2.252], [-1.573, 6.356, 2.252], [3.145, 3.632, 2.252], [0.0, 3.632, 2.252], [-4.718, 8.172, 2.919], [-3.145, 5.448, 2.919], [-1.573, 8.172, 2.919], [-1.573, 2.724, 2.919], [0.0, 5.448, 2.919], [0.0, 0.0, 2.919], [1.573, 2.724, 2.919], [-4.713, 8.168, 4.805], [-3.142, 5.445, 4.821], [-1.568, 8.168, 4.812], [-1.576, 2.726, 4.81], [-0.0, 5.452, 4.819], [0.002, 0.002, 4.804], [1.572, 2.729, 4.811], [-6.282, 9.078, 5.368], [-4.718, 6.356, 5.396], [-3.141, 9.08, 5.375], [-3.144, 3.631, 5.403], [-1.573, 6.358, 5.403], [3.151, 3.633, 5.381], [-0.007, 3.634, 5.383], [-6.268, 9.082, 7.313], [-3.132, 9.087, 7.321], [3.154, 3.638, 7.34], [-0.028, 3.633, 7.342], [-4.705, 6.349, 7.361], [-1.583, 6.349, 7.377], [-3.138, 3.632, 7.38], [1.563, 2.726, 7.946], [-7.832, 8.176, 7.98], [-4.692, 8.183, 8.005], [-3.153, 5.447, 8.051], [-1.581, 8.182, 8.024], [-0.001, 5.446, 8.022], [-1.574, 2.704, 8.047], [1.526, 2.754, 9.81], [0.076, 0.044, 9.855], [-4.71, 8.204, 9.884], [-1.614, 8.212, 9.902], [0.019, 5.413, 9.911], [-1.549, 2.607, 9.98], [-3.206, 5.454, 10.197], [3.153, 3.487, 10.439], [1.624, 0.972, 10.491], [-0.019, 3.603, 10.473], [-3.163, 9.164, 10.617], [-1.415, 6.458, 10.551], [-3.104, 3.426, 10.598], [-4.945, 6.525, 10.632], [3.097, 1.964, 11.944], [-6.204, 6.843, 12.335], [0.07, 3.867, 12.562], [-1.181, 6.681, 12.526], [-3.114, 3.43, 12.605], [0.471, 1.262, 12.912], [-1.96, 4.899, 14.331], [-3.435, 10.289, 14.412], [-3.174, 7.477, 14.592], [-1.724, 1.929, 14.634], [0.072, 6.91, 14.991], [1.829, 1.488, 15.232], [0.314, 3.993, 15.336], [-5.842, 6.813, 15.249], [-0.494, 2.439, 17.112], [-1.959, 7.939, 17.042], [-3.33, 10.476, 17.258], [-1.8, 5.062, 17.171], [1.561, 4.524, 17.825], [-4.666, 7.278, 17.889], [1.799, 1.614, 17.989], [0.268, 7.107, 17.891], [-6.814, 8.118, 19.872], [-0.519, 5.559, 19.885], [-1.974, 8.023, 19.825], [-0.175, 2.588, 19.832]]}}, {"contact_face": "(111)", "contact_strains_percent": [2.5, -0.9], "area_angstrom2": 60.0, "formula": "Al27Ga47N62Sc21", "electron_barrier_eV": 1.31, "hole_barrier_eV": 2.88, "interface_energy_J_per_m2": 0.12, "rough_electron_barrier_at_the_opposite_face_eV": 1.46, "k_mesh": [6, 2, 1], "largest_force_eV_per_angstrom": 0.031, "relaxation_settled": true, "thickest_mixed_layer_angstrom": 2.0, "contact_atoms": 40, "contact_atoms_over_3.6_angstrom_from_the_semiconductors": 17, "structure_from_the_learned_potential": {"lattice_angstrom": [[4.718, 2.724, 0.0], [-7.864, 8.172, 0.0], [-1.795, -0.098, 34.409]], "species": ["Sc", "Sc", "Ga", "Ga", "N", "N", "Sc", "Ga", "Sc", "Ga", "Ga", "N", "Sc", "N", "Sc", "N", "N", "Ga", "N", "Ga", "Ga", "Ga", "N", "N", "N", "Ga", "N", "N", "Ga", "N", "Ga", "Al", "Al", "Al", "Al", "Al", "Al", "Al", "N", "N", "N", "N", "N", "N", "N", "Ga", "Ga", "Ga", "Ga", "Ga", "Ga", "Ga", "N", "N", "N", "N", "N", "N", "N", "Al", "Al", "Al", "Al", "Al", "Al", "Al", "N", "N", "N", "N", "N", "N", "N", "Ga", "Ga", "Ga", "Ga", "Ga", "Ga", "Ga", "N", "N", "N", "N", "N", "N", "N", "Al", "Al", "Al", "Al", "Al", "Al", "Al", "N", "N", "N", "N", "N", "N", "N", "Ga", "Ga", "Ga", "Ga", "Ga", "Ga", "Ga", "N", "N", "N", "N", "N", "N", "N", "Al", "Al", "Al", "Al", "Al", "Al", "Sc", "N", "N", "N", "N", "N", "N", "N", "Sc", "Sc", "Sc", "Sc", "Ga", "Ga", "Ga", "Ga", "Ga", "Ga", "Sc", "Sc", "Sc", "Sc", "Ga", "Ga", "Ga", "Ga", "Sc", "Sc", "Sc", "Sc", "Ga", "Ga", "Ga", "Ga", "Sc", "Sc"], "cartesian_positions_angstrom": [[0.096, 0.57, -13.182], [-1.526, 6.033, -13.056], [-0.284, 3.508, -13.039], [-1.86, 8.866, -13.139], [-5.811, 9.249, -12.561], [-1.302, 6.458, -10.964], [-4.237, 4.96, -11.039], [-5.829, 7.602, -11.016], [1.659, 2.375, -10.904], [0.098, 5.046, -10.856], [-3.575, 10.692, -10.101], [-3.236, 3.498, -9.997], [-2.794, 7.827, -10.657], [-4.409, 6.711, -9.981], [-1.531, 2.539, -10.578], [0.087, 3.464, -9.831], [1.316, 0.733, -9.786], [-4.682, 6.443, -8.05], [-1.553, 8.218, -7.393], [-3.153, 3.606, -8.045], [0.026, 3.582, -7.926], [-6.306, 9.052, -7.879], [-1.598, 2.713, -7.313], [-3.17, 5.428, -7.348], [0.024, 5.425, -7.301], [-1.561, 6.351, -7.62], [-7.865, 8.176, -7.178], [-4.697, 8.184, -7.263], [-3.194, 9.157, -8.015], [1.583, 2.704, -7.243], [3.148, 3.585, -7.944], [-4.708, 8.179, -5.374], [-3.174, 5.43, -5.394], [-1.574, 8.214, -5.4], [-1.576, 2.714, -5.394], [0.025, 5.427, -5.371], [-0.001, 0.004, -5.323], [1.582, 2.715, -5.356], [-6.279, 9.076, -4.796], [-4.718, 6.352, -4.831], [-3.136, 9.073, -4.806], [-3.146, 3.631, -4.825], [-1.577, 6.362, -4.9], [3.138, 3.64, -4.8], [-0.006, 3.625, -4.823], [-6.291, 9.08, -2.846], [-4.718, 6.356, -2.846], [-3.145, 9.08, -2.846], [-3.145, 3.632, -2.846], [-1.573, 6.356, -2.846], [3.145, 3.632, -2.846], [0.0, 3.632, -2.846], [-4.718, 8.172, -2.178], [-3.145, 5.448, -2.178], [-1.573, 8.172, -2.178], [-1.573, 2.724, -2.178], [0.0, 5.448, -2.178], [0.0, 0.0, -2.178], [1.573, 2.724, -2.178], [-4.718, 8.172, -0.286], [-3.145, 5.448, -0.286], [-1.573, 8.172, -0.286], [-1.573, 2.724, -0.286], [0.0, 5.448, -0.286], [0.0, 0.0, -0.286], [1.573, 2.724, -0.286], [-6.291, 9.08, 0.286], [-4.718, 6.356, 0.286], [-3.145, 9.08, 0.286], [-3.145, 3.632, 0.286], [-1.573, 6.356, 0.286], [3.145, 3.632, 0.286], [0.0, 3.632, 0.286], [-6.291, 9.08, 2.252], [-4.718, 6.356, 2.252], [-3.145, 9.08, 2.252], [-3.145, 3.632, 2.252], [-1.573, 6.356, 2.252], [3.145, 3.632, 2.252], [0.0, 3.632, 2.252], [-4.718, 8.172, 2.919], [-3.145, 5.448, 2.919], [-1.573, 8.172, 2.919], [-1.573, 2.724, 2.919], [0.0, 5.448, 2.919], [0.0, 0.0, 2.919], [1.573, 2.724, 2.919], [-4.715, 8.178, 4.802], [-3.148, 5.442, 4.798], [-1.577, 8.176, 4.804], [-1.568, 2.721, 4.798], [0.0, 5.442, 4.801], [0.003, 0.007, 4.803], [1.578, 2.726, 4.811], [-6.288, 9.079, 5.404], [-4.718, 6.361, 5.378], [-3.15, 9.095, 5.402], [-3.141, 3.62, 5.39], [-1.577, 6.35, 5.375], [3.152, 3.637, 5.412], [-0.002, 3.625, 5.401], [-1.593, 6.347, 7.308], [-4.738, 6.358, 7.316], [-3.138, 3.598, 7.331], [-6.274, 9.082, 7.35], [-3.141, 9.114, 7.351], [3.165, 3.649, 7.364], [-0.005, 3.619, 7.347], [-3.18, 5.422, 7.975], [-0.015, 5.45, 7.997], [-1.585, 8.161, 7.975], [1.59, 2.729, 8.014], [-4.692, 8.169, 8.034], [0.015, 0.037, 8.097], [-1.567, 2.727, 8.099], [-3.269, 5.354, 9.815], [-0.084, 5.396, 9.851], [1.589, 2.721, 9.867], [-4.673, 8.185, 9.9], [0.069, 0.142, 9.992], [-1.52, 2.753, 10.007], [-1.666, 8.036, 10.045], [0.091, 3.65, 10.537], [-6.156, 9.13, 10.579], [-1.695, 6.016, 10.554], [-3.208, 3.558, 10.613], [3.075, 3.652, 10.7], [-4.669, 6.406, 10.626], [-3.24, 9.283, 10.696], [3.228, 1.861, 12.111], [1.303, 4.614, 12.073], [-2.464, 5.111, 12.354], [-5.832, 6.97, 12.437], [-0.554, 6.88, 13.399], [0.672, 0.849, 13.559], [-3.067, 7.8, 13.583], [-0.957, 3.044, 13.666], [1.479, 3.07, 14.756], [-4.482, 5.953, 14.991], [1.292, 5.964, 15.253], [-4.933, 8.831, 15.308], [-1.935, 6.602, 15.977], [-0.685, 1.122, 15.924], [-2.21, 9.505, 15.703], [-0.765, 3.924, 16.071], [-6.206, 8.354, 17.748], [0.103, 5.578, 17.798], [1.437, 3.0, 17.879], [-4.816, 5.801, 17.894], [-3.441, 9.012, 18.443], [-1.947, 3.498, 18.558], [-0.617, 0.959, 18.639], [-2.146, 6.431, 18.726], [0.239, 2.616, 20.475], [-1.294, 7.978, 20.544], [-0.028, 5.39, 20.601], [-6.353, 8.128, 20.595]]}, "structure_relaxed_in_r2scan": {"lattice_angstrom": [[4.718, 2.724, 0.0], [-7.864, 8.172, 0.0], [-1.808, -0.041, 34.333]], "species": ["Sc", "Sc", "Ga", "Ga", "N", "N", "Sc", "Ga", "Sc", "Ga", "Ga", "N", "Sc", "N", "Sc", "N", "N", "Ga", "N", "Ga", "Ga", "Ga", "N", "N", "N", "Ga", "N", "N", "Ga", "N", "Ga", "Al", "Al", "Al", "Al", "Al", "Al", "Al", "N", "N", "N", "N", "N", "N", "N", "Ga", "Ga", "Ga", "Ga", "Ga", "Ga", "Ga", "N", "N", "N", "N", "N", "N", "N", "Al", "Al", "Al", "Al", "Al", "Al", "Al", "N", "N", "N", "N", "N", "N", "N", "Ga", "Ga", "Ga", "Ga", "Ga", "Ga", "Ga", "N", "N", "N", "N", "N", "N", "N", "Al", "Al", "Al", "Al", "Al", "Al", "Al", "N", "N", "N", "N", "N", "N", "N", "Ga", "Ga", "Ga", "Ga", "Ga", "Ga", "Ga", "N", "N", "N", "N", "N", "N", "N", "Al", "Al", "Al", "Al", "Al", "Al", "Sc", "N", "N", "N", "N", "N", "N", "N", "Sc", "Sc", "Sc", "Sc", "Ga", "Ga", "Ga", "Ga", "Ga", "Ga", "Sc", "Sc", "Sc", "Sc", "Ga", "Ga", "Ga", "Ga", "Sc", "Sc", "Sc", "Sc", "Ga", "Ga", "Ga", "Ga", "Sc", "Sc"], "cartesian_positions_angstrom": [[0.099, 0.507, -13.16], [-1.525, 5.983, -12.995], [-0.325, 3.414, -13.014], [-1.84, 8.816, -13.121], [-5.799, 9.126, -12.518], [-1.292, 6.442, -10.853], [-4.202, 4.954, -11.007], [-5.784, 7.585, -11.032], [1.652, 2.326, -10.903], [0.155, 5.03, -10.878], [-3.56, 10.735, -10.148], [-3.218, 3.502, -9.938], [-2.763, 7.816, -10.631], [-4.378, 6.709, -9.949], [-1.545, 2.527, -10.545], [0.096, 3.451, -9.837], [1.335, 0.69, -9.77], [-4.679, 6.448, -8.042], [-1.549, 8.208, -7.386], [-3.152, 3.605, -8.021], [0.026, 3.583, -7.941], [-6.305, 9.05, -7.881], [-1.59, 2.717, -7.293], [-3.159, 5.438, -7.335], [0.003, 5.429, -7.297], [-1.563, 6.352, -7.765], [-7.866, 8.18, -7.171], [-4.7, 8.188, -7.243], [-3.204, 9.164, -8.03], [1.581, 2.703, -7.236], [3.146, 3.585, -7.981], [-4.71, 8.18, -5.374], [-3.162, 5.438, -5.404], [-1.575, 8.201, -5.418], [-1.577, 2.715, -5.4], [0.008, 5.435, -5.384], [-0.002, 0.005, -5.333], [1.58, 2.719, -5.366], [-6.28, 9.08, -4.78], [-4.719, 6.351, -4.82], [-3.135, 9.074, -4.794], [-3.15, 3.633, -4.816], [-1.579, 6.364, -4.854], [3.14, 3.64, -4.783], [-0.006, 3.63, -4.807], [-6.291, 9.08, -2.846], [-4.718, 6.356, -2.846], [-3.145, 9.08, -2.846], [-3.145, 3.632, -2.846], [-1.573, 6.356, -2.846], [3.145, 3.632, -2.846], [0.0, 3.632, -2.846], [-4.718, 8.172, -2.178], [-3.145, 5.448, -2.178], [-1.573, 8.172, -2.178], [-1.573, 2.724, -2.178], [0.0, 5.448, -2.178], [0.0, 0.0, -2.178], [1.573, 2.724, -2.178], [-4.718, 8.172, -0.286], [-3.145, 5.448, -0.286], [-1.573, 8.172, -0.286], [-1.573, 2.724, -0.286], [0.0, 5.448, -0.286], [0.0, 0.0, -0.286], [1.573, 2.724, -0.286], [-6.291, 9.08, 0.286], [-4.718, 6.356, 0.286], [-3.145, 9.08, 0.286], [-3.145, 3.632, 0.286], [-1.573, 6.356, 0.286], [3.145, 3.632, 0.286], [0.0, 3.632, 0.286], [-6.291, 9.08, 2.252], [-4.718, 6.356, 2.252], [-3.145, 9.08, 2.252], [-3.145, 3.632, 2.252], [-1.573, 6.356, 2.252], [3.145, 3.632, 2.252], [0.0, 3.632, 2.252], [-4.718, 8.172, 2.919], [-3.145, 5.448, 2.919], [-1.573, 8.172, 2.919], [-1.573, 2.724, 2.919], [0.0, 5.448, 2.919], [0.0, 0.0, 2.919], [1.573, 2.724, 2.919], [-4.714, 8.176, 4.813], [-3.15, 5.442, 4.809], [-1.579, 8.174, 4.812], [-1.568, 2.72, 4.806], [-0.002, 5.442, 4.812], [0.004, 0.005, 4.812], [1.578, 2.725, 4.82], [-6.287, 9.078, 5.395], [-4.723, 6.359, 5.373], [-3.146, 9.093, 5.398], [-3.14, 3.62, 5.378], [-1.579, 6.352, 5.37], [3.154, 3.637, 5.401], [-0.001, 3.625, 5.392], [-1.598, 6.351, 7.324], [-4.746, 6.351, 7.329], [-3.135, 3.596, 7.332], [-6.27, 9.081, 7.358], [-3.134, 9.111, 7.369], [3.169, 3.651, 7.369], [-0.002, 3.616, 7.357], [-3.184, 5.418, 7.947], [-0.014, 5.449, 7.964], [-1.586, 8.156, 7.992], [1.597, 2.728, 7.989], [-4.69, 8.165, 8.009], [0.019, 0.037, 8.076], [-1.566, 2.728, 8.083], [-3.264, 5.348, 9.801], [-0.078, 5.386, 9.832], [1.607, 2.72, 9.869], [-4.674, 8.195, 9.895], [0.071, 0.148, 9.996], [-1.523, 2.76, 10.028], [-1.663, 8.028, 10.111], [0.104, 3.643, 10.483], [-6.154, 9.125, 10.534], [-1.689, 6.0, 10.509], [-3.224, 3.562, 10.574], [3.084, 3.656, 10.666], [-4.648, 6.415, 10.597], [-3.243, 9.29, 10.658], [3.282, 1.882, 12.146], [1.247, 4.64, 12.094], [-2.514, 5.172, 12.364], [-5.77, 6.996, 12.455], [-0.554, 6.892, 13.385], [0.678, 0.851, 13.527], [-3.04, 7.791, 13.582], [-0.961, 3.134, 13.617], [1.451, 3.051, 14.734], [-4.509, 5.942, 14.998], [1.245, 5.932, 15.272], [-4.932, 8.841, 15.282], [-1.958, 6.609, 15.98], [-0.742, 1.136, 15.884], [-2.216, 9.543, 15.623], [-0.836, 3.954, 16.046], [-6.156, 8.351, 17.737], [0.09, 5.585, 17.795], [1.43, 3.015, 17.856], [-4.822, 5.796, 17.894], [-3.447, 9.01, 18.367], [-1.961, 3.47, 18.524], [-0.581, 0.962, 18.585], [-2.165, 6.416, 18.737], [0.222, 2.617, 20.44], [-1.295, 7.99, 20.514], [-0.054, 5.389, 20.588], [-6.344, 8.121, 20.536]]}}], "notes_on_the_results": {"notes": ["in cells 3 and 4 one or more of the contact's atoms have at least four N neighbours, as in their nitride, which the mixed layer's thickness can miss; the barrier is that of this reacted interface", "in 1 of its 4 cells the two crystals have mixed, so the interface isn't abrupt: the barrier there is that of the mixed layer found, and not of the contact's own crystal and face, and the interface energy includes the heat of that reaction, as far as this thin cell and short search let it go", "the search could add or remove atoms at the chemical potentials given, as if from a reservoir, and the interface energy includes what that gained; had the two crystals been their only source, with pure elements left over or the alloy's proportions shifted, the same cells would give 0.88 J/m², or less if those elements reacted in turn"]}, "run_times": ["structure search with the learned potential PET-MAD, 5 runs (117 to 161 atoms): 879 to 1,082 s each on 16 vCPUs (AMD EPYC).", "r²SCAN relaxation in our DFT code, 4 runs (117 to 160 atoms): 198 to 350 s each on 16 vCPUs (AMD EPYC).", "r²SCAN single point in our DFT code (160 atoms): 853 s on 16 vCPUs (Intel Xeon).", "r²SCAN single point in our DFT code, 3 runs (117 to 157 atoms): 95 to 132 s each on 16 vCPUs (AMD EPYC)."]}